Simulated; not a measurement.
{"formula": "Nb7Ni6", "space_group": "R-3m", "property": "Bader charges", "method": {"name": "r²SCAN, with Bader's analysis of the density", "program": "our DFT code", "known_error": "In our tests on over 100 crystals, our DFT code's and VASP's mean charges of an element differed by 0.01 e in the median, and by about 0.3 e at most, in perchlorates, where our DFT code's match a calculation with all the electrons."}, "notes": ["Sites are numbered by element in the order of the structure's list, and are given only where an element's atoms differ by 0.05 e or more.", "A Bader charge is not an oxidation state: in a salt it's usually smaller, and in an alloy it also counts how the atoms share the space.", "Our own script averages the atoms' charges, and gives any maximum of the density on a bond between two like atoms of a non-metal or metalloid to those atoms.", "Electrons between the atoms, as in an electride, count as an atom's unless the density has a maximum there."], "caution": "The crystal's structure or ground state is in some doubt; see the notes after the results.", "values": {"mean_charges_e": {"Nb": 0.63, "Ni": -0.74}, "charges_of_unlike_sites_e": {"Nb1": 0.5, "Nb2": 0.62, "Nb3": 0.66, "Nb4": 0.68}, "mean_basin_volumes_Å3": {"Nb": 15.2, "Ni": 13.2}}, "structure": {"cell": {"a": 4.903, "c": 26.81}, "sites": [["Nb", "3a", 0, 0, 0], ["Nb", "6c", 0, 0, 0.1642], ["Nb", "6c", 0, 0, 0.3468], ["Nb", "6c", 0, 0, 0.4513], ["Ni", "18h", 0.1637, 0.8363, 0.745]], "relaxed_in": "r²SCAN", "starting_structure": "a calculated one from the Materials Project"}, "ground_state": {"method": "r²SCAN", "program": "our DFT code", "energy_above_hull_meV_per_atom": 0, "magnetic_order": "ferromagnetic", "kind_of_order_is_decided_in_this_method": false}, "notes_on_the_results": {"notes": ["The remaining notes are on the crystal's structure and ground state.", "The magnetic order is undecided, since the lowest states are too close to rank with confidence. DFT often gives a metal weak moments that the real one lacks, so this one's may not be real."]}, "run_times": {"this_property": ["Our DFT code, r²SCAN single point with Bader charges (13 atoms, 512 k-points, spin-polarised): 99 s on 16 vCPUs (Intel Xeon)."]}}